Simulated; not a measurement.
{"formula": "Rb3OsH7", "space_group": "Fmm2", "property": "spin–orbit splittings at the band edges", "method": {"name": "r²SCAN with spin–orbit coupling", "program": "dft", "known_error": "In our tests on 11 semiconductors with no atom heavier than tellurium, r²SCAN's split-off energies were typically 5% under the measured ones (in Carrier and Wei, arXiv:cond-mat/0403409), while its gaps are usually too narrow, and its spin splittings have had only one test against measurement (Sakano et al., arXiv:1205.3005)."}, "notes": ["The bands, and so the gap, were made self-consistent with spin–orbit coupling, with no atom moved.", "Coordinates of k are in the reciprocal axes of the conventional cell.", "The remaining notes are on the crystal's structure and ground state.", "The gap in r²SCAN is typically 20 to 30% too narrow, by our tests.", "With spin–orbit coupling a gap in r²SCAN is usually too narrow, so it needn't be nearer the real one than the gap without."], "structure": {"cell": {"a": 8.652, "b": 9.255, "c": 8.478}, "sites": [["Rb", "4a", 0, 0, 0], ["Rb", "8b", 0.25, 0.25, 0.2369], ["Os", "4a", 0, 0, 0.4822], ["H", "4a", 0, 0, 0.6812], ["H", "8c", 0, 0.1871, 0.4825], ["H", "8d", 0.1102, 0, 0.3218], ["H", "8d", 0.1859, 0, 0.5387]], "relaxed_in": "r²SCAN", "starting_structure": "a calculated one from the Alexandria database"}, "values": {"r²SCAN_gap_without_the_coupling_eV": 3.03, "r²SCAN_gap_with_the_coupling_eV": 2.91, "valence_top_at": "near k = (0, 0.17, 0)", "conduction_bottom_at": "zone-boundary point k = (0, 1, 0)", "valence_spin_splitting_meV": 3, "valence_spin_splitting_coefficient_α_eV_Å": "under 0.05", "conduction_spin_splitting_meV": 0, "conduction_spin_splitting_coefficient_α_eV_Å": "under 0.05"}, "ground_state": {"method": "r²SCAN", "program": "dft", "energy_above_hull_meV_per_atom": 0, "magnetic_order": "none"}, "notes_on_the_results": {"notes": ["Without the coupling, neither edge is a threefold level that lies clear of the other bands, so no split-off energy is given.", "Spins at the valence edge: the band's two branches lie 2.5 meV apart. The edge lies 0.113 Å⁻¹ from Γ, where time reversal makes them meet, and under 1 meV higher than the band there. Near Γ they have no splitting that is linear in k, or one with a coefficient under 0.05 eV Å. The fit gives about 0.023, which is too small to be resolved here.", "Spins at the conduction edge: the band's two branches lie within 1 meV of each other. Near the zone-boundary point k = (0, 1, 0) they have no splitting that is linear in k, or one with a coefficient under 0.05 eV Å."]}, "run_times": {"this_property": ["r²SCAN+SOC single point with band energies (11 atoms, 4×4×4 k-mesh, with a search for the band edges over many further k-points): 18 s on 16 vCPUs (Intel Xeon)."]}}